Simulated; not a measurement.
{"formula": "Rb4InBr5", "space_group": "I4", "property": "refractive index and optical absorption", "method": {"name": "r²SCAN+rVV10 by independent particles, moved to HSE06's gap, without excitons, local fields, phonons or spin–orbit coupling", "program": "dft", "known_error": "In our tests on 54 crystals with direct gaps over 1.2 eV, it missed the refractive index measured below the gap by 3% on average, while Abbe numbers were about a quarter too high, and absorption near the edge was often only half the measured."}, "notes": ["The onsets share the error of HSE06's gap. In our tests on 31 oxides and halides of Zn, Cd, Ga, In, Ge, Sn or Sb, HSE06's gap was nearly always narrower than the measured one, by 0.55 eV on average.", "Coordinates of k are in the reciprocal axes of the conventional cell.", "The remaining notes are on the crystal's structure and ground state.", "The gap of a halide in r²SCAN+rVV10 is typically 25 to 35% too narrow, by our tests."], "values": {"refractive_index_at_long_wavelengths": 1.75, "electronic_permittivity": 3.08, "refractive_index_at_589_nm": 1.81, "refractive_index_at_589_nm_by_polarisation": {"across c": 1.8, "along c": 1.84}, "birefringence_at_long_wavelengths": 0.025, "birefringence_at_589_nm": 0.041, "abbe_number": 17, "onset_of_direct_absorption_at_1_per_μm_eV": 3.92, "onset_above_band_gap_eV": 0.02, "onset_of_direct_absorption_at_10_per_μm_eV": 3.92, "direct_absorption_at_589_nm_per_μm": 0, "efficiency_of_an_ideal_solar_cell_0.5_μm_thick_by_direct_absorption_percent": 0.1}, "structure": {"cell": {"a": 10.68, "c": 6.83}, "sites": [["Rb", "8c", 0.0985, 0.2966, 0], ["In", "2a", 0, 0, 0.5304], ["Br", "2a", 0, 0, 0.1018], ["Br", "8c", 0.0969, 0.2956, 0.4995]], "relaxed_in": "r²SCAN+rVV10", "starting_structure": "a calculated one from the Alexandria database"}, "ground_state": {"method": "r²SCAN+rVV10", "program": "dft", "energy_above_hull_meV_per_atom": 21, "magnetic_order": "none"}, "notes_on_the_results": {"notes": ["Every transition is moved up by 0.46 eV, which makes the least direct gap 3.92 eV, as in HSE06. The band gap in HSE06 is 3.90 eV, and without phonons nothing is absorbed between the two.", "The transition across r²SCAN+rVV10's least direct gap, at the zone-boundary point k = (0.5, 0, 0.5), is allowed: its Kane energy 2|p|²/m is 3.31 eV, as a mean over polarisations (0.10 across c and 9.7 along c).", "Some polarisation reaches 1 per μm at 3.92 eV, and at 4.32 eV all of them do, a spread of 0.40 eV. By axis, it is first reached at 4.32 eV across c and 3.92 eV along c.", "Up to 11 eV, the mean ε₂, smoothed by 0.1 eV, has peaks of 2.4 at 4.8 eV, 4.2 at 6.3 eV, 3.2 at 8.6 eV and 3.0 at 10.6 eV."]}, "run_times": {"this_property": ["HSE06 single point with band energies (10 atoms, 3×3×3 k-mesh, bands at 3 k-points): 19 s on 16 vCPUs (Intel Xeon).", "r²SCAN+rVV10 single point with independent-particle optics (10 atoms, 45 k-points, 108 bands, k·p interpolation between the k-points): 64 s on 4 vCPUs (Intel Xeon).", "r²SCAN+rVV10 single point with independent-particle optics (10 atoms, 45 k-points, 1 k-point for the optics, 26 empty bands): 73 s on 4 vCPUs (Intel Xeon).", "Together these used 14 vCPU-minutes."]}}